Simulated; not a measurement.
{"formula": "Ag3Sc3HfSe8", "space_group": "R-3m", "property": "effective masses", "method": {"name": "r²SCAN without spin–orbit coupling or phonons, as the bare bands' conductivity masses, averaged over each edge's carriers at 300 K", "program": "The DFT code and BoltzTraP2 26.3.1", "known_error": "In our tests against HSE06 with spin–orbit coupling, r²SCAN's mean masses were 8% off for the electrons of 12 semiconductors and 13% off for the holes of nine, which were mostly too light."}, "notes": ["A carrier's mass is the harmonic mean over directions.", "The distance to the next band is the least at one k-point, among the states within 0.1 eV of the edge.", "Spin–orbit coupling splits a degenerate valence top, and can make the holes' density-of-states mass lighter.", "Coordinates of k are in the reciprocal axes of the conventional cell.", "The remaining notes are on the crystal's structure and ground state.", "r²SCAN puts Cu's and Ag's filled d levels too high, so such a compound's gap is typically 0.6 to 1.1 eV too narrow, and can close.", "With spin–orbit coupling a gap in r²SCAN is usually too narrow, so it needn't be nearer the real one than the gap without."], "structure": {"cell": {"a": 7.788, "c": 19.949}, "sites": [["Ag", "9d", 0.5, 0, 0.5], ["Sc", "9e", 0.5, 0, 0], ["Hf", "3a", 0, 0, 0], ["Se", "6c", 0, 0, 0.2566], ["Se", "18h", 0.1651, 0.8349, 0.076]], "relaxed_in": "r²SCAN", "starting_structure": "a calculated one from the Alexandria database"}, "values": {"electron_mass_mₑ": 0.98, "electron_masses_by_direction_mₑ": {"in the ab plane": 0.9, "along c": 1.2}, "electron_density_of_states_mass_mₑ": 1.6, "effective_density_of_conduction_states_at_300_K_per_cm3": 5e+19, "conduction_bottom_at": "Γ", "distance_to_the_next_conduction_band_eV": 0.0, "hole_mass_mₑ": 0.38, "hole_masses_by_direction_mₑ": {"in the ab plane": 0.3, "along c": 0.9}, "hole_density_of_states_mass_mₑ": 0.76, "effective_density_of_valence_states_at_300_K_per_cm3": 1.7e+19, "valence_top_at": "zone-boundary point k = (0, 0, 1.5)", "distance_to_the_next_valence_band_eV": 0.0}, "ground_state": {"method": "r²SCAN", "program": "dft", "energy_above_hull_meV_per_atom": 33, "magnetic_order": "none"}, "notes_on_the_results": {"notes": ["Two bands meet at the conduction bottom, to within 5 meV.", "Two bands meet at the valence top, to within 5 meV."]}, "run_times": {"this_property": ["r²SCAN single point with band energies (15 atoms, 3×3×3 k-mesh, bands at 28 k-points): 21 s on 4 vCPUs (AMD EPYC).", "r²SCAN single point with band energies, 5 runs (15 atoms, 3×3×3 k-mesh): from 17 s (bands at 105 k-points) to 33 s (bands at 320 k-points) on 16 vCPUs (AMD EPYC), summing to 2.1 min.", "BoltzTraP2, band interpolation and Boltzmann transport (15 atoms, 5 bands, 519 irreducible k-points): 16 s on 4 vCPUs (AMD EPYC).", "Together these used 37 vCPU-minutes."]}}